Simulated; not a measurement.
{"formula": "RbHgUCl6", "space_group": "P-31c", "property": "Bader charges", "method": {"name": "r²SCAN+rVV10, with Bader's analysis of the density", "program": "our DFT code", "known_error": "In our tests on over 100 crystals, our DFT code's and VASP's mean charges of an element differed by 0.01 e in the median, and by about 0.3 e at most, in perchlorates, where our DFT code's match a calculation with all the electrons."}, "notes": ["A Bader charge is not an oxidation state: in a salt it's usually smaller, and in an alloy it also counts how the atoms share the space.", "Our own script averages the atoms' charges, and gives any maximum of the density on a bond between two like atoms of a non-metal or metalloid to those atoms.", "The values leave out spin–orbit coupling.", "The remaining notes are on the crystal's structure and ground state.", "A partly filled 5f shell has several states in r²SCAN, and a calculation can end in one that is up to 0.1 eV per atom above the lowest, with another gap and another ranking of the magnetic orders. In our tests against measurement, r²SCAN bound uranium's fluorides and chlorides too strongly, by 0.06 to 0.24 eV per atom, and most at its highest valences.", "The ground state's moments on uranium are the spins alone, without the orbital moments that spin–orbit coupling brings. The real moments on uranium, and their order, may be quite different, or they may vanish.", "r²SCAN puts the filled 5f levels of uranium too high and the empty ones too low, so the real gap may be much wider than r²SCAN's, as it was by 1.5 to 2 eV in our tests of three dioxides.", "With spin–orbit coupling a gap in r²SCAN+rVV10 is usually too narrow, so it needn't be nearer the real one than the gap without.", "r²SCAN+rVV10 can choose the wrong magnetic order, or give one to a crystal that really has none."], "caution": "The crystal's structure or ground state is in some doubt; see the notes after the results.", "structure": {"cell": {"a": 8.196, "c": 10.823}, "sites": [["Rb", "2c", "1/3", "2/3", 0.25], ["Hg", "2b", 0, 0, 0], ["U", "2d", "2/3", "1/3", 0.25], ["Cl", "12i", 0.0783, 0.4122, 0.6173]], "relaxed_in": "r²SCAN+rVV10", "starting_structure": "a calculated one from the Alexandria database"}, "values": {"mean_charges_e": {"Rb": 0.91, "Hg": 0.11, "U": 2.48, "Cl": -0.58}, "mean_basin_volumes_Å3": {"Rb": 31.3, "Hg": 41.2, "U": 17.4, "Cl": 33.8}}, "ground_state": {"method": "r²SCAN+rVV10", "program": "our DFT code", "energy_above_hull_meV_per_atom": 121, "magnetic_order": "antiferromagnetic"}, "notes_on_the_results": {"notes": ["The basins leave out 7% of the cell, where the density is under 0.001 electrons per bohr³.", "The remaining notes are on the crystal's structure and ground state.", "The crystal's relaxation moved far from the starting structure.", "The crystal's strongest bonds, judged by their lengths, formed layers before its relaxation, and now form a three-dimensional network.", "The spins lie 7.2 Å or more apart and hardly couple, so they would be paramagnetic at all but the lowest temperatures.", "The ground state's band edges weren't searched for again with spin–orbit coupling, so its gap with that may be too wide."]}, "run_times": {"this_property": ["Our DFT code, r²SCAN+rVV10 single point with Bader charges (36 atoms, 48 k-points, spin-polarised): 3.9 min on 16 vCPUs (Intel Xeon)."]}}